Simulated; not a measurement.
{"formula": "MnMo2S4", "space_group": "C2/m", "property": "infrared spectrum", "method": {"name": "r²SCAN, from the harmonic vibrations at Γ and the Born charges, with those charges from Berry phases, and with the electronic permittivity in HSE06", "program": "dft", "known_error": "In our tests of r²SCAN on 200 measured infrared and Raman lines of 41 crystals, half of the frequencies were within 1.6% and nine in ten within 7%, soft ones worst, but no intensity was compared with a measurement; none of those tests was on a magnet."}, "notes": ["In our tests HSE06's electronic permittivity was 5% below the measured one in MnO, and 7 to 25% below PBEsol+U's in four oxides.", "By symmetry, the optical modes are 6Ag + 3Bg, seen in Raman spectra alone; and 3Au + 6Bu, seen in infrared spectra alone.", "Only a few kinds of bond are examined in naming a mode's motion, so it may also stretch others.", "The magnetic order has less symmetry than the atoms, and the modes are averaged over its domains, so any splitting that it causes is left out.", "The lines are at their harmonic, transverse frequencies. Stability away from Γ wasn't calculated. Intensities are areas, averaged over directions and for a mole of the formula as it's written. A relative one has the largest as 100, and is null where symmetry forbids the line. Brackets give the direction of the field that is absorbed. Only the main shares of the kinetic energy are given.", "The remaining notes are on the crystal's structure and ground state.", "r²SCAN can choose the wrong magnetic order, or give one to a crystal that really has none."], "caution": "Some of these results are doubtful; see the notes after them.", "values": {"infrared_active_lines": 9, "strongest_line_cm-1": 238, "its_intensity_km_per_mol": 279, "total_intensity_km_per_mol": 1133, "highest_polar_longitudinal_frequency_cm-1": 426, "lines": [{"frequency_cm-1": 112, "symmetry": "Au (∥ b)", "relative_intensity": 21, "raman_active": false, "kinetic_energy": "Mn 81%"}, {"frequency_cm-1": 140, "symmetry": "Bu (⊥ b)", "relative_intensity": 10, "raman_active": false, "kinetic_energy": "Mn 80%, Mo 16%"}, {"frequency_cm-1": 173, "symmetry": "Bu (⊥ b)", "relative_intensity": 87, "raman_active": false, "kinetic_energy": "Mn 77%", "motion": "stretches Mn–S"}, {"frequency_cm-1": 176, "symmetry": "Ag", "relative_intensity": null, "raman_active": true, "kinetic_energy": "Mo 60%, S 40%"}, {"frequency_cm-1": 177, "symmetry": "Bg", "relative_intensity": null, "raman_active": true, "kinetic_energy": "Mo 64%, S 36%"}, {"frequency_cm-1": 238, "symmetry": "Bu (⊥ b)", "relative_intensity": 100, "raman_active": false, "kinetic_energy": "S 87%", "motion": "stretches Mn–S and Mo–S"}, {"frequency_cm-1": 244, "symmetry": "Ag", "relative_intensity": null, "raman_active": true, "kinetic_energy": "Mo 69%, S 31%"}, {"frequency_cm-1": 264, "symmetry": "Bg", "relative_intensity": null, "raman_active": true, "kinetic_energy": "S 99%"}, {"frequency_cm-1": 267, "symmetry": "Au (∥ b)", "relative_intensity": 75, "raman_active": false, "kinetic_energy": "S 90%"}, {"frequency_cm-1": 283, "symmetry": "Ag", "relative_intensity": null, "raman_active": true, "kinetic_energy": "S 77%, Mo 23%", "motion": "stretches Mo–S"}, {"frequency_cm-1": 315, "symmetry": "Bu (⊥ b)", "relative_intensity": 57, "raman_active": false, "kinetic_energy": "S 66%, Mo 31%", "motion": "stretches Mo–S"}, {"frequency_cm-1": 316, "symmetry": "Ag", "relative_intensity": null, "raman_active": true, "kinetic_energy": "S 94%"}, {"frequency_cm-1": 330, "symmetry": "Bg", "relative_intensity": null, "raman_active": true, "kinetic_energy": "S 65%, Mo 35%", "motion": "stretches Mo–S"}, {"frequency_cm-1": 339, "symmetry": "Au (∥ b)", "relative_intensity": 28, "raman_active": false, "kinetic_energy": "S 71%, Mo 29%", "motion": "stretches Mo–S"}, {"frequency_cm-1": 344, "symmetry": "Bu (⊥ b)", "relative_intensity": 16, "raman_active": false, "kinetic_energy": "S 95%"}, {"frequency_cm-1": 362, "symmetry": "Ag", "relative_intensity": null, "raman_active": true, "kinetic_energy": "S 67%, Mo 33%", "motion": "stretches Mo–S"}, {"frequency_cm-1": 398, "symmetry": "Ag", "relative_intensity": null, "raman_active": true, "kinetic_energy": "S 93%", "motion": "stretches Mo–S"}, {"frequency_cm-1": 424, "symmetry": "Bu (⊥ b)", "relative_intensity": 12, "raman_active": false, "kinetic_energy": "S 71%, Mo 29%", "motion": "stretches Mo–S"}]}, "structure": {"cell": {"a": 13.276, "b": 3.305, "c": 5.936, "beta": 113.15}, "sites": [["Mn", "2a", 0, 0, 0], ["Mo", "4i", 0.2565, 0, 0.3135], ["S", "4i", 0.1127, 0, 0.4541], ["S", "4i", 0.3574, 0, 0.0163]], "relaxed_in": "r²SCAN", "starting_structure": "a guess, made by putting other elements into another crystal's structure, and relaxing or resizing it with learned potentials"}, "ground_state": {"method": "r²SCAN", "program": "dft", "energy_above_hull_meV_per_atom": 40, "magnetic_order": "antiferromagnetic"}, "notes_on_the_results": {"notes": ["The second strongest line, at 173 cm⁻¹, is 87% as strong as the strongest, so a small error could make them change places.", "The Born charges, as means over directions and each element's atoms, are 2.74 for Mn, 0.81 for Mo and −1.09 for S. A line's dipole needn't follow from the mean Born charges, since their principal values run from 1.45 to 4.37 for Mn, from 0.16 to 1.17 for Mo and from −1.80 to 0.00 for S.", "The remaining notes are on the crystal's structure and ground state.", "In its magnetic order, a distortion strains the crystal by up to 0.3% and shifts atoms by up to 0.01 Å, which is averaged out in the structure that is given.", "Without a U, the gap in r²SCAN of a compound with moments on an open d shell can be several times too narrow."]}, "run_times": {"this_property": ["r²SCAN finite-difference Γ-point phonons with their ground state (28 atoms, 90 k-points, spin-polarised): 70 min on 16 vCPUs (Intel Xeon).", "r²SCAN single point with Berry-phase polarisation, 43 runs (28 atoms, 144 k-points, spin-polarised): 75 s to 4.5 min each on 16 vCPUs, summing to 2.3 h.", "HSE06 single point (28 atoms, 18 k-points, spin-polarised): 2.9 min on 16 vCPUs (Intel Xeon).", "HSE06 DFPT permittivity and Born charges with their ground state (28 atoms, 18 k-points, further k-points of its own for the field's response, spin-polarised): 48 min on 32 vCPUs (Intel Xeon).", "Together these used 83 vCPU-hours."]}}